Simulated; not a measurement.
{"formula": "Na3Bi2MnS6", "space_group": "C2/m", "property": "orbital make-up of the electronic states", "method": {"name": "r²SCAN, with Löwdin's projections of the states", "program": "our DFT code", "known_error": "In our tests on 61 crystals, our DFT code and VASP agreed within 0.05 eV on a centre and 1 point on a share nine times in ten, but another choice of orbitals often changes a share by 10 to 60% of itself, and typically moves a centre by 0.1 eV, or by 0.3 for an early metal's d and 0.7 for a metal's p."}, "notes": ["Our DFT code projects the states on free atoms' orbitals, made orthogonal by Löwdin's method, and our own script averages over energy, so counts and shares are approximate.", "A shell's centre is the mean energy of the middle 80% of its filled states, over all its element's atoms, and its marks are the means around their 10% and 90% points. Its count includes its share of the bonds, so a formally empty shell has one too.", "Energies are from the valence-band top, and states are counted down to −12 eV, or −17 for Bi 6s, Bi 6p and S 3p. A shell may have gaps between its marks, so its centre is a mean and needn't be a level. Weight in a distant band can pull a mark far out, and the centre too.", "The shares of the highest filled and the lowest empty state are means over any states that are degenerate with them. Those within 0.3 eV can differ, since a flatter band nearby can outweigh that state.", "The rest of the states lies in shells that aren't named, such as most elements' outer s, or in no orbital, as between the atoms. Most metals' empty p shells aren't projected on, so their neighbours' counts and shares take in part of that weight.", "These states are calculated without spin–orbit coupling, which would split Bi 6p.", "The remaining notes are on the crystal's structure and ground state.", "Without spin–orbit coupling, the gap in r²SCAN of a compound of Pb, Bi or Po can be far wider than the real one, as it is in PbTe and Bi₂Te₃.", "r²SCAN can choose the wrong magnetic order, or give one to a crystal that really has none."], "caution": "The crystal's structure or ground state is in some doubt; see the notes after the results.", "values": {"filled_shells": {"Bi 6s": {"electrons_per_atom": 2.0, "centre_eV": -9.99, "lower_mark_eV": -13.7, "upper_mark_eV": -2.5}, "Bi 6p": {"electrons_per_atom": 2.1, "centre_eV": null, "lower_mark_eV": null, "upper_mark_eV": -2.3}, "Mn 3d": {"electrons_per_atom": 5.2, "centre_eV": -3.23, "lower_mark_eV": -4.3, "upper_mark_eV": -1.4}, "S 3p": {"electrons_per_atom": 4.9, "centre_eV": -2.45, "lower_mark_eV": -4.4, "upper_mark_eV": -0.8}}, "shares_within_0.3_eV_of_the_valence_band_top_percent": {"S 3p": 73, "Mn 3d": 18, "Bi 6s": 4, "Bi 6p": 1, "the rest": 3}, "shares_within_0.3_eV_of_the_conduction_band_bottom_percent": {"S 3p": 59, "Mn 3d": 31, "Bi 6p": 3, "the rest": 7}, "shares_of_the_highest_filled_state_percent": {"S 3p": 77, "Mn 3d": 17, "Bi 6s": 4, "the rest": 2}, "shares_of_the_lowest_empty_state_percent": {"S 3p": 54, "Mn 3d": 32, "Bi 6p": 4, "Bi 6s": 1, "the rest": 9}, "other_spins_edge_below_the_valence_band_top_eV": 0.14, "other_spins_edge_above_the_conduction_band_bottom_eV": 1.85, "top_and_bottom_have_opposite_spins": false}, "structure": {"cell": {"a": 6.783, "b": 11.845, "c": 7.016, "beta": 108.84}, "sites": [["Na", "2a", 0, 0, 0], ["Na", "4g", 0, 0.3284, 0], ["Bi", "4h", 0, 0.1695, 0.5], ["Mn", "2d", 0, 0.5, 0.5], ["S", "4i", 0.2841, 0, 0.7128], ["S", "8j", 0.2324, 0.3454, 0.7312]], "relaxed_in": "r²SCAN", "starting_structure": "a calculated one from the Alexandria database"}, "ground_state": {"method": "r²SCAN", "program": "our DFT code", "energy_above_hull_meV_per_atom": 48, "magnetic_order": "ferromagnetic", "kind_of_order_is_decided_in_this_method": false}, "notes_on_the_results": {"notes": ["Part of Bi 6p lies far down, among the s bands, which pull its lower mark down to −12.5 eV, and can pull its centre too, which comes out at −4.67 eV, so neither is given as a value.", "The remaining notes are on the crystal's structure and ground state.", "The magnetic order is undecided, since the lowest states are too close to rank with confidence.", "The gap depends on the order: in r²SCAN and on the same k-points, another state, with opposed spins and no net moment, has a gap that is 0.19 eV wider."]}, "run_times": {"this_property": ["Our DFT code, r²SCAN single point with density of states (12 atoms, 5×5×5 k-mesh, 900-point k-mesh for the density of states, spin-polarised): 39 s on 16 vCPUs (AMD EPYC)."]}}